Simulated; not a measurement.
{"material": "P-6m2 WN(0001) on Pm-3n Nb₃Te(111)", "family": "joints between two conductors", "design": {"substrate": "Nb3Te", "film": "WN", "fit": 1}, "method": "One abrupt interface between two stoichiometric slabs in vacuum, at 0 K, with the film strained to the substrate. Indices are on the axes of each space group's standard setting. Each crystal was relaxed beforehand in r²SCAN+rVV10 in VASP. The learned potential PET-MAD ranked its faces and endings, and with D3 chose the arrangement, and but for magnetic metals and some other magnets set the film's thinning and inner displacements and each slab's far face, which DFT holds as they are. r²SCAN+rVV10 in our DFT code (PAW, 480 eV, dipole correction) relaxed up to 6 Å on each side of the interface, and the same atoms of each slab alone, for up to three pairs of endings. The values are those of the pair with the highest work of separation less the cost of its two cuts, which is the potential's less what the bare slabs gain in DFT.", "check_against_measurements": {"summary": "The works were compared with published values for 30 pairs. The 6 pairs of solid elements, whose values rest on estimated surface energies, were 0.27 J/m² off (root mean square), but the 24 of a metal on a carbide, nitride or boride, mostly measured as liquid drops and then raised by 28% (the median by which the solid metals' calculated surface energies exceed their liquids' measured surface tensions), were 1.3 J/m² too high on average, and their differences hardly beat predicting none (1.15 against 1.26 J/m²). The work functions of 41 faces, nearly all of elements, were 0.31 eV off, and 0.11 eV too low on average. Works between other compounds, and the distance, are unchecked. About a fifth of the library was added after this comparison: most of its magnets, ordered alloys and semimetals, every crystal of over 24 atoms, and those with Pr, Nd or a noble gas.", "properties": {"work of separation": {"bar": "missed, with an error in a change of 1.18 J/m², against a bar of 0.45 and 1.44 for predicting no change", "least_change_taken_as_resolved": "1.45 J/m²"}, "contact potential": {"bar": "missed, with an error in a change of 0.41 eV, against a bar of 0.30 and 0.82 for predicting no change", "least_change_taken_as_resolved": "0.45 eV"}}}, "warnings": ["Nothing tests how far the two crystals would react in time, or whether this interface could be grown. Other faces, endings or oxygen contents can give very different values."], "caution": "Some of these results are doubtful; see the notes after them.", "substrate": {"formula": "Nb3Te", "space_group": "Pm-3n", "lattice_lengths_A": [5.254, 5.254, 5.254], "face": "(111)", "cells_in_the_ending": 1, "outer_planes_before_relaxing": "Nb₃, Te at 0.8 Å, Nb₃ at 1.5 Å, Te at 2.3 Å", "on_the_relaxed_bare_face": "each element's outermost atom lies at a depth of 0.0 Å for Nb and 0.5 Å for Te", "bare_work_function_eV": 3.64}, "film": {"formula": "WN", "space_group": "P-6m2", "lattice_lengths_A": [2.845, 2.845, 2.888], "face": "(0001)", "cells_in_the_ending": 1, "outer_planes_before_relaxing": "W, N at 1.4 Å, W at 2.9 Å", "on_the_relaxed_bare_face": "each element's outermost atom lies at a depth of 0.0 Å for W and 1.4 Å for N", "note": "The lattice lengths are the unstrained crystal's, and the bare levels the strained film's.", "bare_work_function_eV": 5.34}, "fit": "7 cells of WN(0001) on 1 of Nb₃Te(111), with [5-4-10] along [10-1], in 47.8 Å² and 88 atoms; the film is strained by −1.3% and −1.3% in the plane and +1.1% along its normal", "values": {"work_of_separation_J_per_m2": 5.34, "shortest_distance_across_A": 2.66, "contact_potential_eV": 1.7}, "standard_errors": {}, "definitions": {"work_of_separation_J_per_m2": "The energy to part the interface into two relaxed slabs, with the film still strained.", "shortest_distance_across_A": "The shortest distance between an atom of the substrate and one of the film.", "contact_potential_eV": "The film's work function less the substrate's, on the bare faces that join."}, "search": ["the learned potential PET-MAD, with D3's dispersion, relaxed 128 placings of 4 pairs of endings, and has a work of separation of 5.48 J/m² for this one", "Nb₃Te ends, before relaxing and in one cell of its face, in Nb₃, Te at 0.8 Å, Nb₃ at 1.5 Å, Te at 2.3 Å", "WN ends, before relaxing and in one cell of its face, in W, N at 1.4 Å, W at 2.9 Å"], "other_endings": ["in the same DFT with WN ending in N, W at 1.4 Å, N at 2.9 Å, which ranks 0.71 J/m² behind: contact potential +3.57 eV and work of separation 4.63 J/m², with a bare work function of 7.22 eV for WN and N–Nb nearest across (its joined cell's furthest atom, of Nb, moved 0.29 Å)", "in the same DFT with Nb₃Te ending in Te, Nb₃ at 0.8 Å, Te at 1.5 Å, Nb₃ at 2.3 Å, which ranks 1.47 J/m² behind: contact potential +1.46 eV and work of separation 3.88 J/m², with a bare work function of 3.88 eV for Nb₃Te and W–Te nearest across (its joined cell's furthest atom, of W, moved 0.86 Å; less sure, for the start of a reaction or of mixing)"], "bonding": "shortest distance across 2.66 Å (W–Nb, the film's atom first); contacts within 1.17 times their covalent radii and 0.7 Å of both atoms' shortest: W–Nb 31.4 per nm² at 2.66–3.21 Å, W–Te 6.3 per nm² at 3.27–3.28 Å", "structure": {"cell_A": [[7.43, 0.0, 0.0], [-3.715, 6.434, 0.0], [0.0, 0.0, 38.4]], "symbols": "Te Nb Nb Nb Te Nb Nb Nb Te Nb Nb Nb Te Nb Nb Nb Te Nb Nb Nb Te Nb Nb Nb Te Nb Nb Nb Te Nb Nb Nb N W N W N W N W N W N W N W N W N W N W N W N W N W N W N W N W N W N W N W N W N W N W N W N W N W N W N W N W", "substrate_atoms": 32, "positions_from_the_learned_potential_A": [[-0.0, 4.29, 7.6], [2.94, 4.94, 8.51], [1.69, 0.08, 8.51], [6.52, 1.43, 8.51], [3.72, 2.15, 8.98], [1.03, 5.89, 9.89], [-1.9, 4.38, 9.89], [0.88, 2.61, 9.89], [0.0, 0.0, 10.79], [2.79, 0.56, 11.35], [5.56, 2.14, 11.35], [2.8, 3.74, 11.35], [0.0, 4.29, 12.14], [0.94, 1.62, 12.91], [5.56, 0.0, 12.91], [4.65, 4.81, 12.91], [3.71, 2.14, 13.66], [-0.94, 2.66, 14.41], [1.88, 4.29, 14.41], [-0.94, 5.92, 14.41], [7.43, 0.0, 15.21], [4.62, 3.78, 15.9], [1.85, 2.11, 15.91], [4.67, 0.54, 15.91], [-0.0, 4.29, 16.58], [2.79, 4.89, 17.57], [-1.92, 6.41, 17.57], [-0.88, 1.57, 17.57], [3.71, 2.14, 18.15], [0.71, 5.92, 18.82], [-1.77, 4.09, 18.82], [1.06, 2.85, 18.82], [6.35, 1.23, 30.8], [7.41, 0.0, 29.66], [6.35, 1.23, 28.13], [7.41, 0.0, 26.74], [6.35, 1.23, 25.31], [7.42, 0.0, 23.81], [6.36, 1.24, 22.53], [3.71, 6.43, 19.69], [0.51, 5.82, 30.8], [1.58, 4.6, 29.66], [0.51, 5.83, 28.13], [1.58, 4.6, 26.74], [0.52, 5.82, 25.3], [1.57, 4.58, 23.84], [0.56, 5.83, 22.41], [1.64, 4.64, 20.94], [3.7, 2.15, 30.8], [4.76, 0.92, 29.66], [3.7, 2.15, 28.13], [4.76, 0.92, 26.74], [3.7, 2.15, 25.31], [4.77, 0.92, 23.86], [3.7, 2.15, 22.52], [4.85, 0.98, 21.0], [-1.61, 3.98, 30.8], [-0.55, 2.76, 29.66], [-1.61, 3.99, 28.13], [-0.55, 2.76, 26.74], [-1.6, 3.99, 25.29], [-0.55, 2.78, 23.84], [-1.63, 4.02, 22.41], [-0.54, 2.69, 20.94], [1.58, 0.31, 30.8], [-1.08, 5.52, 29.66], [1.58, 0.31, 28.13], [-1.08, 5.52, 26.74], [1.58, 0.31, 25.31], [-1.05, 5.52, 23.84], [1.59, 0.3, 22.53], [-1.13, 5.55, 20.94], [1.05, 3.07, 30.8], [2.11, 1.84, 29.66], [1.04, 3.07, 28.13], [2.11, 1.84, 26.74], [1.04, 3.07, 25.3], [2.11, 1.84, 23.87], [1.04, 3.03, 22.41], [2.12, 1.75, 21.01], [3.17, 4.9, 30.8], [4.23, 3.68, 29.66], [3.17, 4.91, 28.13], [4.23, 3.68, 26.74], [3.17, 4.9, 25.31], [4.23, 3.69, 23.86], [3.16, 4.9, 22.53], [4.15, 3.72, 21.0]], "relaxed_positions_A": [[-0.0, 4.29, 7.6], [2.94, 4.94, 8.51], [1.69, 0.08, 8.51], [6.52, 1.43, 8.51], [3.72, 2.15, 8.98], [1.03, 5.89, 9.89], [-1.9, 4.38, 9.89], [0.88, 2.61, 9.89], [0.0, 0.0, 10.79], [2.79, 0.56, 11.35], [5.56, 2.14, 11.35], [2.8, 3.74, 11.35], [0.0, 4.29, 12.14], [0.94, 1.62, 12.91], [5.56, 0.0, 12.91], [4.65, 4.81, 12.91], [3.71, 2.14, 13.66], [-0.94, 2.67, 14.4], [1.87, 4.29, 14.4], [-0.93, 5.91, 14.4], [7.43, 0.0, 15.21], [4.63, 3.78, 15.94], [1.84, 2.12, 15.94], [4.67, 0.54, 15.93], [-0.0, 4.29, 16.58], [2.8, 4.9, 17.6], [-1.93, 6.41, 17.59], [-0.87, 1.56, 17.59], [3.71, 2.15, 18.16], [0.7, 5.92, 18.82], [-1.76, 4.08, 18.82], [1.06, 2.87, 18.82], [6.36, 1.23, 30.82], [7.42, 0.01, 29.67], [6.36, 1.23, 28.14], [7.42, 0.01, 26.75], [6.36, 1.23, 25.31], [7.42, 0.01, 23.82], [6.36, 1.24, 22.54], [3.71, 6.44, 19.79], [0.52, 5.82, 30.82], [1.58, 4.6, 29.67], [0.52, 5.83, 28.14], [1.58, 4.6, 26.75], [0.53, 5.82, 25.3], [1.58, 4.59, 23.86], [0.54, 5.84, 22.42], [1.64, 4.62, 20.96], [3.71, 2.15, 30.82], [4.77, 0.92, 29.67], [3.71, 2.15, 28.14], [4.77, 0.92, 26.75], [3.71, 2.15, 25.31], [4.77, 0.92, 23.87], [3.71, 2.15, 22.51], [4.85, 0.97, 20.99], [-1.6, 3.99, 30.82], [-0.54, 2.76, 29.67], [-1.6, 3.99, 28.14], [-0.54, 2.76, 26.75], [-1.59, 3.99, 25.3], [-0.54, 2.77, 23.86], [-1.61, 4.0, 22.42], [-0.54, 2.7, 20.96], [1.58, 0.31, 30.82], [-1.07, 5.52, 29.67], [1.58, 0.31, 28.14], [-1.07, 5.52, 26.75], [1.59, 0.31, 25.31], [-1.06, 5.52, 23.86], [1.59, 0.31, 22.54], [-1.11, 5.55, 20.96], [1.05, 3.07, 30.82], [2.12, 1.84, 29.67], [1.05, 3.07, 28.14], [2.11, 1.84, 26.75], [1.05, 3.07, 25.3], [2.12, 1.84, 23.87], [1.06, 3.05, 22.42], [2.12, 1.75, 21.0], [3.18, 4.9, 30.82], [4.24, 3.68, 29.67], [3.18, 4.91, 28.14], [4.24, 3.68, 26.75], [3.18, 4.9, 25.31], [4.24, 3.68, 23.87], [3.18, 4.9, 22.54], [4.17, 3.73, 21.0]], "largest_force_eV_per_A": 0.049}, "notes_on_the_results": {"warnings": ["The crystals have begun to react or mix, and the values include that. These atoms have lost at least half of their shortest bonds to their own crystal, and are bonded to the other: 1 W of WN (from N to Nb)."]}, "run_times": ["structure search with the learned potential PET-MAD and D3 (88 atoms): 310 s on 16 vCPUs (AMD EPYC).", "r²SCAN+rVV10 relaxation of a slab in our DFT code, 7 runs (32 to 88 atoms): 68 to 329 s each on 16 vCPUs (AMD EPYC, Intel Xeon).", "r²SCAN+rVV10 single point of a slab in our DFT code, 7 runs (32 to 88 atoms): 29 to 375 s each on 16 vCPUs (AMD EPYC, Intel Xeon)."]}